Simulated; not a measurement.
{"formula": "BeAlSiO4(OH)", "space_group": "P2_1/c", "property": "relaxed structure and ground state", "method": {"name": "rVV10", "program": "VASP 6.6.1", "in_general": "The crystal is relaxed with density functional theory in VASP, a plane-wave PAW code, using rVV10, a nonlocal van der Waals functional, with spin. DFT starts from a learned potential's guess (PET-MAD or PET-OMat) where that lies near the starting structure, and from the starting structure too where the guess goes far. A few collinear magnetic orders are tried wherever a moment survives, and the relaxation keeps the starting symmetry unless such an order lowers it. All this is at 0 K, for perfectly ordered crystals, without zero-point energy, spin–orbit coupling or a Hubbard U. VASP gives the energies, forces and stresses, and our own optimiser moves the atoms and the cell, with the stress corrected for the finite cutoff."}, "structure": {"cell": {"a": 4.678, "b": 14.473, "c": 4.832, "beta": 100.32}, "sites": [["Be", "4e", 0.0445, 0.1992, 0.3259], ["Al", "4e", 0.4566, 0.5559, 0.2486], ["H", "4e", 0.5145, 0.2054, 0.4788], ["Si", "4e", 0.0359, 0.6004, 0.6782], ["O", "4e", 0.0266, 0.7002, 0.8453], ["O", "4e", 0.1501, 0.6233, 0.3795], ["O", "4e", 0.2626, 0.5321, 0.8823], ["O", "4e", 0.2902, 0.0534, 0.8991], ["O", "4e", 0.3812, 0.1693, 0.3416]], "relaxed_in": "rVV10", "starting_structure": "a measured one from the Crystallography Open Database", "before_relaxation": {"space_group": "P2_1/c", "cell": {"a": 4.634, "b": 14.322, "c": 4.78, "beta": 100.31}, "sites": [["Be", "4e", 0.0429, 0.1994, 0.3259], ["Al", "4e", 0.4571, 0.5553, 0.2488], ["H", "4e", 0.489, 0.198, 0.437], ["Si", "4e", 0.0364, 0.6003, 0.6775], ["O", "4e", 0.0248, 0.6998, 0.8431], ["O", "4e", 0.1521, 0.623, 0.38], ["O", "4e", 0.263, 0.5324, 0.8818], ["O", "4e", 0.2887, 0.0531, 0.8994], ["O", "4e", 0.3794, 0.168, 0.3404]]}}, "values": {"volume_Å3_per_atom": 8.94, "density_g_per_cm3": 2.99, "formation_energy_eV_per_atom": -2.701, "band_gap_eV": 5.19, "least_direct_gap_eV": 5.32, "magnetic_order": "none"}, "measured": ["Measured at an unlisted temperature: a = 4.634 Å, b = 14.322 Å, c = 4.780 Å and β = 100.31° (Hazen et al., American Mineralogist 71, 977, 1986; COD 9001014). The relaxed volume is 3.1% larger. In the measured cell, the relaxed fractional coordinates put every atom but H within 0.03 Å of its measured place, and every H within 0.24 Å. A measured place of H is often rough, above all where it was found with X-rays, which hardly see H and put it too near the atom that it is bonded to."], "notes_on_the_results": {"notes": ["Relaxed BeAlSiO₄(OH): space group P2_1/c, 36 atoms in the primitive cell, 8.94 Å³ per atom, 2.99 g/cm³", "Neighbours: Be has 4 O (1 at 1.62, 1 at 1.64 and 2 at 1.68 Å) [BeO₄ tetrahedron, angles 104 to 114°]. Al has 6 O at 1.87 to 2.01 Å [AlO₆ octahedron, angles 80 to 100°]. H has 1 O at 0.98 Å, and faces 1 O at 2.16 Å (O–H···O 136°). Si has 4 O (1 at 1.64, 1 at 1.65 and 2 at 1.66 Å) [SiO₄ tetrahedron]. O1 has 1 Si at 1.66 Å and 2 Be at 1.68 Å. O2 has 1 Be at 1.64 Å, 1 Si at 1.66 Å and 1 Al at 1.93 Å. O3 and O4 have 1 Si at 1.64 to 1.65 Å and 2 Al at 1.87 to 2.01 Å. O5 has 1 H at 0.98 Å, 1 Be at 1.62 Å and 1 Al at 1.89 Å. The shortest Be–Si distance is 2.79 Å, Be–Be 2.83 Å, Al–Al 2.89 Å, Be–Al 3.10 Å, Al–Si 3.15 Å and Si–Si 3.36 Å.", "DFT ends in this structure both from the starting structure and from a learned potential's guess.", "Formation energy: −2.701 eV per atom, from hcp Be (space group P6_3/mmc), fcc Al (space group Fm-3m), H₂ molecules, Si (space group Fd-3m) and O₂ molecules.", "Magnetism: no moments survive from a start with parallel spins.", "Band gap (rVV10): 5.19 eV, indirect, from the zone-boundary point k = (0, 0, 0.5) to Γ. The least direct gap is 5.32 eV, at Γ. Here k is in the reciprocal axes of the conventional cell."]}, "run_times": {"this_calculation": ["The learned potential PET-MAD, first guess at the structure, which DFT may not use (36 atoms): 20 s on 4 vCPUs (AMD EPYC).", "VASP, rVV10 single point, 3 runs (36 atoms): from 1.7 min (16 k-points, spin-polarised, light settings) to 3.6 min (72 k-points) on 32 vCPUs (Intel Xeon), summing to 7.3 min.", "The learned potential PET-OMat, finite-difference Hessian to precondition DFT's relaxation, 2 runs (36 atoms): 15 s each on 4 vCPUs (AMD EPYC).", "VASP, rVV10 relaxation, 2 runs (36 atoms): 3.3 min (16 k-points, 4 steps) and 6.6 min (12 k-points, 12 steps) on 32 vCPUs (Intel Xeon).", "VASP, rVV10 single point with band energies (36 atoms, 30 k-points, bands at 102 k-points): 7.6 min on 32 vCPUs (Intel Xeon).", "Together these used 13 vCPU-hours."]}}